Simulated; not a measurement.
{"film": "amorphous In–Ga–Zn oxide (In:Ga:Zn = 4:1:1)", "defect": "one added H", "method": "Plane-wave PAW DFT in VASP 6.6.1, with the potentials In_d, Ga_d_GW, Zn, O and H, at 450 eV, in a periodic amorphous cell of about 72 metal atoms, made self-consistent at the one k-point (¼, ¼, ¼). Each run begins with a rough one in PBEsol, which in a charged cell gives a BRMIX warning, as it starts from neutral atoms. Every run is a single point at a structure that r²SCAN relaxed in our DFT code, in a cell that a learned potential had quenched. A defect's structure is a minimum from a search about one site. It needn't be the lowest there, nor its charge the stable one. The cell has one defect for about 100 O, and a uniform background cancels any charge. Its O are matched to the perfect film's by the least movement, which also names any vacant site, and a distance from the defect is from the nearest of that site and its H. The O K edge is the absorption of X-rays by one O's 1s electron, in the dipole approximation, as the mean of three polarisations. The cell is made self-consistent, without spin, with a whole 1s electron or half of one taken from that O and from the cell, in the meta-GGA r²SCAN or LAK. With that density held, the empty levels are found at four special k-points. A line's energy is its level, plus the cost in total energy of the whole hole in the same functional, plus one constant for each method, which puts crystalline ZnO's highest peak at 537.6 eV, the median of seven published spectra, which span 1.1 eV. Lines are Gaussians, 1 eV wide at half height, and there are no vibrations or excitations of a second electron. Everything is for 528 to 548 eV. The edge is where the cross-section first reaches 0.25 Mb, the mean energy is weighted by it, and a peak is a maximum that stands out by 3% of the highest. An initial-state shift is the depth of r²SCAN's 1s level with no hole, less the mean in the perfect cell. For that, the levels of the half of the atoms that lie furthest from the defect are aligned with the perfect cell's. The O is the hydroxyl's, or at a vacancy the one within 4 Å whose level the vacancy changes most, up or down. It's compared with the O at the same site of the perfect film. A film's spectrum would be the mean over all its O. The initial-state shifts aren't corrected for the charged defect's periodic images or background. In, Ga and Zn count as bonded to O within 2.65, 2.35 and 2.5 Å, and to H within 2.45, 2.2 and 2.25, and H to O within 1.3.", "film's_making": "The film is modelled by 7 cubic, periodic and stoichiometric cells of 174 atoms, with no surface and no hydrogen of their own. A learned potential cooled each from a melt, at 10 K/ps from 1,900 to 700 K, at no pressure. 1 more of this film's cells was dropped for beginning to crystallise. r²SCAN relaxed the cells to zero pressure, though a cube keeps a shear stress of about 1 GPa, and aged them: it put a vacancy (neutral, and +2) or a proton at each O, or a hydride beside each metal atom, relaxed, undid that and relaxed again, and kept any form that was over 0.04 eV lower with no O–O or metal–metal bond. A wider search can still find lower ones. A sputtered or ALD film isn't made so, and its structure may differ.", "known_errors": "At three sites in r²SCAN with a whole hole, a 3×3×3 mesh in place of the four k-points changed the cross-section by 1% on average, and moved the edge and peaks by at most 0.1 eV, though a faint peak can come or go. No larger cell was tried, and no second code has repeated a spectrum.", "lab_check": "Six measured peaks of crystalline β-Ga₂O₃, In₂O₃ and Mg(OH)₂ were compared with our nearest ones. On the scale that we had fixed beforehand, from the highest peaks of ZnO and MgO, r²SCAN's with a whole hole were 1.0 eV off on average, or 30% of the peaks' spacing, which misses our bar of 15%. That matched different peaks of MgO, so after seeing the spectra we set the scale here on ZnO alone. On it the miss is 0.5 eV (15%) with a whole hole in either functional, which is no fresh test. Half a hole does as well on the oxides, but gives no separate first peak in the hydroxide. The heights weren't checked, and we found no measured spectrum of a film like these or of a defect.", "series": "O K edges: added H atoms in amorphous In–Ga–Zn oxide (In:Ga:Zn = 4:1:1)", "cell": {"name": "cell 4, site 133", "atoms_with_no_defect": "In48 Ga12 Zn12 O102", "side_Å": 13.05, "film's_density_g/cm³": 6.37}, "charge": "+1", "hydrogen_is": "a hydroxyl", "atoms_within_4_Å_of_the_defect_or_described_below,_by_their_numbers_in_this_cell,_xyz_in_Å": "H 174: 0.00 0.00 0.00; O 153: 0.02 0.78 -0.65; O 74: -0.34 -1.23 1.03; Zn 61: -1.19 2.07 0.44; In 24: -0.73 -0.38 -2.33; O 100: 2.30 -0.74 -0.73; In 8: 2.25 1.28 -0.37; O 77: -2.41 -0.57 -0.88; O 95: -1.18 1.05 2.14; O 94: 1.77 1.25 1.62; In 30: 0.55 -0.11 2.67; In 7: -2.32 -0.67 1.29; Zn 65: 1.22 -2.65 -1.70; In 33: 0.24 -3.18 1.52; O 163: 1.12 -1.40 -3.14; O 116: 0.03 3.59 0.54; O 122: -0.44 1.39 -3.39; O 156: 1.81 -1.93 2.58; O 73: -3.16 1.92 0.37; O 133: 1.76 -3.35 0.04; In 9: 3.16 -1.96 0.82; O 164: 2.14 2.78 -1.75", "O": "atom 153", "is": "a hydroxyl's O", "neighbours_(and_how_many_O_each_metal_has)": "Zn at 2.08 Å (4 O), In at 2.17 Å (5 O), In at 2.31 Å (5 O); H at 1.009 Å", "from_the_defect_Å": 1.01, "in_the_perfect_film": "Zn at 2.05 Å (4 O), Ga at 2.05 Å (5 O), In at 2.17 Å (5 O), In at 2.23 Å (5 O)", "moved_from_there_Å": 0.76, "initial-state_shift_in_r²SCAN_eV": 0.69, "of_which_the_change_from_the_perfect_film_eV": 0.55, "absorption_in_the_perfect_film": {"cross-section_in_Mb_at_every_0.5_eV_from_528_eV": {"r²SCAN, whole hole": "0.00 0.00 0.00 0.00 0.01 0.04 0.12 0.25 0.44 0.60 0.68 0.81 0.97 0.96 0.84 0.80 0.77 0.58 0.55 0.67 0.74 0.70 0.62 0.59 0.59 0.59 0.56 0.51 0.55 0.55 0.46 0.37 0.32 0.31 0.30 0.28 0.29 0.28 0.26 0.26 0.28", "r²SCAN, half a hole": "0.00 0.00 0.00 0.01 0.03 0.09 0.19 0.34 0.49 0.57 0.61 0.74 0.89 1.05 1.03 1.00 0.86 0.68 0.71 0.82 0.86 0.81 0.77 0.74 0.76 0.75 0.67 0.70 0.75 0.65 0.53 0.44 0.42 0.39 0.35 0.35 0.35 0.31 0.30 0.30 0.32", "LAK, whole hole": "0.00 0.00 0.00 0.00 0.01 0.05 0.13 0.26 0.45 0.61 0.68 0.82 0.96 0.92 0.79 0.78 0.76 0.56 0.52 0.63 0.70 0.66 0.59 0.57 0.57 0.56 0.53 0.49 0.54 0.55 0.46 0.37 0.31 0.30 0.30 0.28 0.28 0.28 0.25 0.26 0.28"}, "peaks_in_eV_(and_Mb)": {"r²SCAN, whole hole": "534.2 (0.99), 538.0 (0.74), 542.2 (0.56)", "r²SCAN, half a hole": "534.6 (1.06), 537.9 (0.86), 541.9 (0.75)", "LAK, whole hole": "534.1 (0.97), 538.0 (0.70), 542.3 (0.56)"}, "edge_eV": {"r²SCAN, whole hole": 531.51, "r²SCAN, half a hole": 531.21, "LAK, whole hole": 531.46}, "mean_energy_eV": {"r²SCAN, whole hole": 538.29, "r²SCAN, half a hole": 538.48, "LAK, whole hole": 538.25}}, "absorption_with_the_defect": {"cross-section_in_Mb_at_every_0.5_eV_from_528_eV": {"r²SCAN, whole hole": "0.00 0.00 0.00 0.00 0.00 0.00 0.00 0.03 0.08 0.17 0.31 0.43 0.50 0.56 0.59 0.49 0.47 0.59 0.80 0.97 1.08 1.31 1.53 1.40 1.15 0.98 0.81 0.64 0.53 0.42 0.36 0.36 0.37 0.37 0.37 0.38 0.39 0.36 0.34 0.36 0.34", "r²SCAN, half a hole": "0.00 0.00 0.00 0.00 0.00 0.00 0.02 0.06 0.12 0.24 0.37 0.45 0.51 0.54 0.50 0.48 0.46 0.46 0.56 0.64 0.73 0.94 1.17 1.35 1.51 1.56 1.36 1.15 0.96 0.73 0.58 0.52 0.49 0.48 0.49 0.50 0.46 0.42 0.44 0.44 0.40", "LAK, whole hole": "0.00 0.00 0.00 0.00 0.00 0.00 0.00 0.03 0.08 0.15 0.29 0.43 0.50 0.56 0.59 0.47 0.43 0.56 0.80 0.99 1.09 1.27 1.47 1.36 1.11 0.96 0.82 0.63 0.52 0.43 0.36 0.35 0.37 0.38 0.37 0.38 0.39 0.37 0.34 0.35 0.34"}, "peaks_in_eV_(and_Mb)": {"r²SCAN, whole hole": "534.8 (0.59), 539.0 (1.53)", "r²SCAN, half a hole": "534.4 (0.54), 540.3 (1.57)", "LAK, whole hole": "534.8 (0.59), 539.1 (1.48), 545.9 (0.39)"}, "edge_eV": {"r²SCAN, whole hole": 532.8, "r²SCAN, half a hole": 532.54, "LAK, whole hole": 532.87}, "mean_energy_eV": {"r²SCAN, whole hole": 539.57, "r²SCAN, half a hole": 540.14, "LAK, whole hole": 539.61}}, "change_from_the_perfect_film_eV": {"edge": {"r²SCAN, whole hole": 1.29, "r²SCAN, half a hole": 1.34, "LAK, whole hole": 1.41}, "mean energy": {"r²SCAN, whole hole": 1.29, "r²SCAN, half a hole": 1.66, "LAK, whole hole": 1.36}}, "run_times": ["r²SCAN ground state, with core levels and field gradients, in VASP, 2 runs (174 to 175 atoms): 696 to 749 s each on 16 vCPUs (AMD EPYC).", "r²SCAN single point with a core hole, and its absorption at that density, in VASP, 2 runs (174 to 175 atoms): 2,560 to 2,635 s each on 16 vCPUs (AMD EPYC).", "r²SCAN single point with half a core hole, and its absorption at that density, in VASP, 2 runs (174 to 175 atoms): 1,983 to 2,466 s each on 16 vCPUs (Intel Xeon).", "LAK single point with a core hole, and its absorption at that density, in VASP, 2 runs (174 to 175 atoms): 2,358 to 2,551 s each on 16 vCPUs (AMD EPYC, Intel Xeon).", "LAK ground state, with core levels and field gradients, in VASP, 2 runs (174 to 175 atoms): 736 to 1,815 s each on 16 vCPUs (Intel Xeon)."]}